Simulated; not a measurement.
{"formula": "LaBr3", "space_group": "P6_3/m", "property": "an error bar on a formation energy", "method": {"name": "BEEF-vdW's ensemble, starting from the crystal as relaxed in r²SCAN+rVV10", "program": "VASP 6.6.1", "settings": {"compare": "elements"}, "run_in": "BEEF-vdW", "as_run": ["Energies in BEEF-vdW, by VASP. Each spread is one standard deviation over its ensemble of functionals, with the structures and densities held.", "The crystal was relaxed again in BEEF-vdW, and its volume grew by 5.6%."], "by_quantity": ["formation energy: BEEF-vdW, with its ensemble's spread"], "in_general": "The crystal, its elements and competing phases are relaxed in BEEF-vdW, a trained functional with an ensemble of variants (Wellendorff et al., 2012). Of our 124 nonmagnetic compounds, 65% had a measured enthalpy within one spread. BEEF-vdW's formation enthalpies were 0.18 eV per atom too shallow for insulators, 0.12 for carbides, nitrides and borides, and about right for intermetallics. The spread misses errors that all variants share, as in NiO. VASP gives the energies, their parts, forces and stresses, and ASE makes the ensemble's members from the parts. Our own scripts step the structures to their minima, take differences between phases, and work out the members' spread and shares."}, "notes": ["Energies in BEEF-vdW, by VASP. Each spread is one standard deviation over its ensemble of functionals, with the structures and densities held.", "It wasn't set against any competing phase."], "structure": {"cell": {"a": 7.964, "c": 4.509}, "sites": [["La", "2c", "1/3", "2/3", 0.25], ["Br", "6h", 0.3841, 0.086, 0.25]], "relaxed_in": "r²SCAN+rVV10", "starting_structure": "a measured one from the Crystallography Open Database"}, "values": {"formation_energy_in_BEEF-vdW_in_eV_per_atom": -2.049, "spread_of_the_formation_energy_over_BEEF-vdW's_ensemble_in_eV_per_atom": 0.135}, "notes_on_the_results": {"notes": ["The crystal was relaxed again in BEEF-vdW, and its volume grew by 5.6%.", "Formation energy: −2.049 eV per atom, with a spread of 0.135, from double hcp La (space group P6_3/mmc) and solid Br₂ (space group Cmce)."], "on_the_method": {"uncertainty_of_the_calculation": {"formation energy": "0.14 eV per atom"}}}, "run_times": {"this_calculation": ["VASP, BEEF-vdW single point, 2 runs (8 atoms): 21 s (36 k-points, light settings) and 54 s (112 k-points) on 16 vCPUs (Intel Xeon).", "The learned potential PET-OMat, finite-difference Hessian to precondition DFT's relaxation (8 atoms): 8 s on 4 vCPUs (Intel Xeon).", "VASP, BEEF-vdW relaxation (8 atoms, 36 k-points, 4 steps): 2.1 min on 16 vCPUs (AMD EPYC).", "VASP, BEEF-vdW single point with its error ensemble, 3 runs: from 30 s (4 atoms, 144 k-points) to 2.0 min (4 atoms, 980 k-points) on 16 vCPUs (AMD EPYC), summing to 4.2 min.", "Together these used 2.0 vCPU-hours."]}}